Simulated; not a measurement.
{"formula": "NbPd2Cu2", "space_group": "C2/m", "property": "plasma frequency and Fermi velocity", "method": {"name": "r²SCAN", "program": "The DFT code and BoltzTraP2 26.3.1", "known_error": "In our tests on 28 metals, its plasma frequencies missed the measured ones by 13% in the median and were mostly too high, most of all in the magnets Fe and FeSn, at 1.7 and 2.6 times the measured."}, "notes": ["BoltzTraP2 interpolated the bands from 779 irreducible k-points. The sums over the Fermi surface are at 300 K, without spin–orbit coupling. The plasma frequency is Drude's, unscreened. All electrons are taken to have one mean free path λ, which isn't calculated. Correlations that make electrons heavier are left out."], "values": {"plasma_frequency_eV": 3.47, "rms_fermi_velocity_1e5_m_per_s": 4.44, "resistivity_times_mean_free_path_1e-16_ohm_m2": 19.6, "lowest_plasma_frequency_eV": 2.31, "highest_plasma_frequency_eV": 4.08, "resistivity_times_mean_free_path_along_best_axis_1e-16_ohm_m2": 14.4, "resistivity_times_mean_free_path_along_worst_axis_1e-16_ohm_m2": 42.6}, "structure": {"cell": {"a": 8.621, "b": 3.739, "c": 6.089, "beta": 134.21}, "sites": [["Nb", "2a", 0, 0, 0], ["Pd", "4i", 0.4063, 0, 0.2034], ["Cu", "4i", 0.1984, 0, 0.5919]], "relaxed_in": "r²SCAN", "starting_structure": "a calculated one from the Alexandria database"}, "ground_state": {"method": "r²SCAN", "program": "dft", "energy_above_hull_meV_per_atom": 38, "magnetic_order": "none"}, "notes_on_the_results": {"notes": ["The plasma frequency is 4.08 eV along b, 3.75 at 15° from the normal to the ab plane and 2.31 at 15° from a, with a root mean square of 3.47. On their own k-mesh, these sums have 0.33 states per eV and atom at the Fermi level.", "The resistivity times λ is 14.4 × 10⁻¹⁶ Ω m² along b, 16.7 at 15° from the normal to the ab plane and 42.6 at 15° from a, with a harmonic mean of 19.6."]}, "run_times": {"this_property": ["r²SCAN single point with band energies, 2 runs (5 atoms, 672 k-points): 21 s (bands at 320 k-points) and 30 s (bands at 296 k-points) on 4 vCPUs (AMD EPYC).", "r²SCAN single point with band energies (5 atoms, 672 k-points, bands at 779 k-points): 11 s on 16 vCPUs (AMD EPYC).", "BoltzTraP2, band interpolation and Boltzmann transport, 2 runs (5 atoms, 3 bands): 4 s (296 irreducible k-points) and 7 s (779 irreducible k-points) on 4 vCPUs (AMD EPYC).", "Together these used 7.1 vCPU-minutes."]}}